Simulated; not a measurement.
{"formula": "In2GaBi", "space_group": "P4/mmm", "property": "orbital make-up of the electronic states", "method": {"name": "r²SCAN+rVV10, with Löwdin's projections of the states", "program": "our DFT code", "known_error": "In our tests on 61 crystals, our DFT code and VASP agreed within 0.05 eV on a centre and 1 point on a share nine times in ten, but another choice of orbitals often changes a share by 10 to 60% of itself, and typically moves a centre by 0.1 eV, or by 0.3 for an early metal's d and 0.7 for a metal's p."}, "notes": ["Our DFT code projects the states on free atoms' orbitals, made orthogonal by Löwdin's method, and our own script averages over energy, so counts and shares are approximate.", "A shell's centre is the mean energy of the middle 80% of its filled states, over all its element's atoms, and its marks are the means around their 10% and 90% points. Its count includes its share of the bonds, so a formally empty shell has one too.", "Energies are from the Fermi level, and states are counted down to −17 eV. A shell may have gaps between its marks, so its centre is a mean and needn't be a level. Weight in a distant band can pull a mark far out, and the centre too.", "Densities of states are of both spins, and are converged to about 5%, except beside narrow peaks and in dips. Those at the Fermi level are averaged over about 0.1 eV, so beside a steep edge they take in its tail.", "The rest of the states lies in shells that aren't named, such as most elements' outer s, or in no orbital, as between the atoms.", "These states are calculated without spin–orbit coupling, which would split Bi 6p and In 5p."], "caution": "The crystal's structure or ground state is in some doubt; see the notes after the results.", "structure": {"cell": {"a": 3.499, "c": 8.264}, "sites": [["In", "2g", 0, 0, 0.2171], ["Ga", "1c", 0.5, 0.5, 0], ["Bi", "1d", 0.5, 0.5, 0.5]], "relaxed_in": "r²SCAN+rVV10", "starting_structure": "a calculated one from the Alexandria database"}, "values": {"filled_shells": {"In 5s": {"electrons_per_atom": 1.3, "centre_eV": -4.47, "lower_mark_eV": -8.3, "upper_mark_eV": -1.0}, "In 5p": {"electrons_per_atom": 1.6, "centre_eV": null, "lower_mark_eV": null, "upper_mark_eV": -0.7}, "Ga 4s": {"electrons_per_atom": 1.4, "centre_eV": -5.23, "lower_mark_eV": -9.1, "upper_mark_eV": -1.4}, "Ga 4p": {"electrons_per_atom": 1.8, "centre_eV": -3.75, "lower_mark_eV": -8.1, "upper_mark_eV": -0.6}, "Bi 6s": {"electrons_per_atom": 1.8, "centre_eV": -10.74, "lower_mark_eV": -12.5, "upper_mark_eV": -4.6}, "Bi 6p": {"electrons_per_atom": 3.0, "centre_eV": -2.87, "lower_mark_eV": -6.7, "upper_mark_eV": -0.6}}, "states_at_the_fermi_level_per_eV_per_atom": 0.42, "mean_states_per_eV_per_atom_in_ranges_from_the_fermi_level": {"−1.5 to 0 eV": 0.44, "−0.3 to 0 eV": 0.39, "0 to 0.3 eV": 0.45, "0 to 1.5 eV": 0.52}, "shares_at_the_fermi_level_percent": {"In 5p": 29, "Bi 6p": 25, "Ga 4p": 21, "In 5s": 15, "Ga 4s": 5, "Bi 6s": 2, "the rest": 3}, "states_at_the_fermi_level_per_eV_per_atom_of_its_element": {"In 5s": 0.13, "In 5p": 0.25, "Ga 4s": 0.088, "Ga 4p": 0.35, "Bi 6s": 0.034, "Bi 6p": 0.43}}, "ground_state": {"method": "r²SCAN+rVV10", "program": "our DFT code", "energy_above_hull_meV_per_atom": 117, "magnetic_order": "none"}, "notes_on_the_results": {"notes": ["Part of In 5p lies far down, among the s bands, which pull its lower mark down to −10.4 eV, and can pull its centre too, which comes out at −4.19 eV, so neither is given as a value.", "Within 1.5 eV of the Fermi level the density of states, per eV and atom and averaged over about 0.1 eV, is highest (0.58) at the upper end of that range. Within 1.5 eV of the Fermi level it is lowest (0.39) at −0.25 eV.", "The remaining notes are on the crystal's structure and ground state.", "The crystal's relaxation moved far from the starting structure."]}, "run_times": {"this_property": ["Our DFT code, r²SCAN+rVV10 single point with density of states (4 atoms, 500 k-points, 2,888-point k-mesh for the density of states): 26 s on 4 vCPUs (Intel Xeon)."]}}